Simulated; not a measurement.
{"material": "amorphous SiO₂/largely crystalline HfO₂ with an oxide layer of 50% Ce and 50% Gd", "family": "dipole layers between amorphous silica and largely crystalline hafnia", "design": {"dopant": "Ce", "codopant": "Gd", "share": 50}, "added_cations_1e14_per_cm2": {"Ce": 3.63, "Gd": 3.63}, "method": "Learned potentials made this structure. NEP89 quenched the two films, and PET-MAD relaxed them, and then, with every mass set to 25 u, melted the middle of the stack at 5000 K, held it at 3200 K for 4.5 ps, cooled it to 1400 K in 9 ps and then to 100 K, and relaxed it. r²SCAN in VASP at 420 eV (PAW, Γ point, dipole correction) then relaxed it for up to 12 steps, towards 0.12 eV/Å. Atoms tagged 0 stayed where the potentials put them, and those tagged 2 moved as one body. A threshold shift is the vacuum step of a blank, which is the same stack with a layer of HfO₂, less this stack's. The learned potential is poor for open 4f shells, so it melted Y in place of Gd, and only the DFT relaxation tells the two apart. There Gd is trivalent, with its 4f electrons held in the core, so their levels are left out of the gap. Our DFT code has no PAW file of Eu, Gd or Yb with 4f in the core, so VASP calculated these cells. The undoped ones are our DFT code's.", "check_against_measurements": "This method missed its check: for six elements, differences between mean shifts were 0.32 V off, where 0.25 was allowed and predicting no change gives 0.44. That supports a large change's direction, and not its size. The other quantities are unchecked. No measured shift was compared for Ce. Measured with Gd alone, in other stacks: about −0.35 V from a cap of unknown dose, though +0.11 V without the gate's silicon overlayer (Caraveo-Frescas et al., Applied Physics Letters, 2012).", "limits": "There is no silicon channel, gate metal or fixed charge, and the layer was put at the interface by hand. The potentials have no explicit long-range electrostatics. PET-MAD's energies favour large dipoles more than r²SCAN's do, so it probably exaggerates differences between layers. The slab's free faces can set its gap. The melt's height is fixed by an assumed volume for each oxide, which the added thickness mostly repeats.", "note": "This is one small glass. Its step scatters from glass to glass by 0.6 to 1.2 V, depending on the layer, so only the mean of many is a prediction. A state's shares are of its weight inside VASP's PAW spheres, and another division would give other shares.", "zero_of_the_shifts": "The blank only adds HfO₂ to HfO₂, which should shift nothing, yet its vacuum step lies 0.26 ± 0.05 V from that of the stack with no layer, for an unknown cause. So the zero of these shifts is unsure by about that much, and those from the blank were mostly more negative than the measured ones.", "threshold_shift_of_all_cells_V": {"mean": -0.372, "standard_error": 0.061, "cells": 125, "mean_from_the_stack_with_no_layer": -0.116}, "r2SCAN": {"vacuum_step_hafnia_less_silica_eV": -1.172, "slab_gap_eV": 1.466, "highest_filled_state_shares": {"O": 0.9, "Si": 0.0, "Hf": 0.02, "Ce": 0.04, "Gd": 0.04}, "lowest_empty_state_shares": {"O": 0.01, "Si": 0.0, "Hf": 0.0, "Ce": 0.99, "Gd": 0.0}, "threshold_shift_V": -0.421, "largest_force_left_eV_per_angstrom": 0.224, "dopants": {"Ce": {"effective_coordination_number": 4.86, "oxygen_bond_angstrom": 2.211, "share_of_its_oxygens_on_Si": 0.42, "share_of_its_oxygens_on_Hf": 0.58}, "Gd": {"effective_coordination_number": 5.18, "oxygen_bond_angstrom": 2.307, "share_of_its_oxygens_on_Si": 0.44, "share_of_its_oxygens_on_Hf": 0.56}}, "Si_O_Si_bridges": 40, "oxygens_on_one_Si": 16, "O_O_bonds": 0}, "structure_from_the_learned_potentials": {"cell_angstrom": [10.5, 10.5, 30.0], "elements": "O O O Si O O Si O O Si Si Si O O Si Si O Si O Si O Si Si Si O O Si O Si O O O Si Si O O Si O O Si O O Si O O O O O O O O O O Si O Si Si O O Si O O O O O O O O Si O O O O O O O Hf Hf Hf Hf Hf Hf O Hf O Hf O O O O Hf O Hf O O O Hf O O Hf O O O O O O Hf Hf O O O O Hf Hf O O O O O O O O O O Hf O O O O O Hf Hf Hf Hf O Hf O Hf O O O O O Hf O Ce Gd O O O O O Gd O O Gd O O O O Ce Gd Ce O Ce O", "tags": "1001000010000011101111011111001000101000010000101111001100011000011101012112222121111112122211222211221111112121212121112122212122112222121212211111111111111111111111", "positions_angstrom": [[1.661, 9.155, 12.801], [1.394, 6.51, 7.736], [8.62, 4.161, 5.478], [9.779, 5.935, 10.796], [8.257, 10.079, 9.018], [5.277, 7.773, 5.95], [3.845, 8.242, 6.518], [9.301, 0.424, 6.916], [4.915, 4.11, 11.817], [4.896, 7.31, 9.228], [1.675, 0.043, 9.104], [8.517, 4.153, 8.606], [9.757, 8.275, 7.65], [2.667, 0.768, 8.067], [6.095, 8.237, 11.677], [3.751, 2.903, 11.634], [6.49, 2.211, 13.569], [6.628, 7.547, 6.804], [2.351, 3.575, 12.035], [0.915, 10.221, 11.866], [3.94, 2.26, 10.174], [8.088, 4.841, 16.374], [4.367, 3.67, 6.521], [4.595, 5.695, 11.537], [7.887, 0.655, 11.519], [9.088, 6.484, 12.098], [10.173, 1.704, 13.87], [7.594, 8.594, 11.156], [2.022, 5.938, 6.353], [6.277, 7.185, 8.371], [5.071, 8.42, 10.407], [3.202, 4.806, 6.386], [3.911, 0.792, 7.056], [8.727, 9.536, 7.567], [6.49, 2.607, 9.886], [3.847, 7.892, 8.122], [8.462, 9.906, 10.66], [3.892, 2.138, 6.098], [4.679, 3.568, 8.11], [0.535, 7.675, 8.456], [0.061, 2.708, 6.647], [4.03, 1.793, 12.769], [7.195, 4.681, 6.148], [7.486, 8.92, 6.736], [1.434, 8.998, 8.7], [0.747, 5.16, 5.636], [10.022, 9.693, 11.136], [3.81, 9.864, 6.275], [10.298, 7.06, 9.754], [5.76, 9.153, 12.952], [9.587, 1.609, 17.381], [0.641, 1.051, 12.737], [7.202, 4.192, 7.686], [10.064, 4.243, 6.298], [9.622, 4.728, 17.084], [1.774, 5.074, 12.315], [5.148, 2.332, 9.039], [7.341, 6.294, 6.087], [0.371, 0.977, 8.902], [4.959, 2.035, 14.096], [1.989, 0.107, 10.677], [2.702, 7.331, 5.764], [9.688, 4.899, 7.749], [8.979, 2.593, 8.723], [5.714, 4.137, 5.67], [3.125, 6.027, 12.138], [0.654, 5.152, 11.159], [8.646, 4.833, 10.099], [9.943, 1.676, 7.771], [9.206, 2.723, 13.009], [5.21, 1.019, 8.052], [4.5, 5.916, 9.919], [9.927, 0.814, 24.522], [3.236, 7.308, 19.82], [0.113, 7.557, 15.734], [1.178, 3.207, 22.506], [2.93, 4.624, 22.987], [1.178, 1.961, 24.094], [8.183, 7.206, 24.097], [6.564, 5.561, 19.19], [6.43, 4.625, 22.987], [8.571, 2.598, 20.588], [10.275, 1.669, 20.468], [8.086, 8.578, 20.197], [0.788, 6.552, 19.275], [4.574, 3.278, 20.224], [2.945, 9.722, 20.893], [8.189, 8.455, 22.514], [8.239, 5.428, 14.907], [1.179, 5.734, 22.707], [9.93, 9.87, 23.0], [1.181, 8.456, 22.514], [1.397, 2.777, 20.503], [6.311, 4.34, 20.86], [9.933, 8.502, 24.476], [2.929, 8.504, 24.47], [8.179, 1.959, 24.092], [2.927, 3.257, 24.462], [8.045, 8.673, 15.306], [1.609, 6.277, 15.556], [9.928, 3.255, 24.467], [4.678, 0.486, 22.703], [8.116, 3.9, 19.059], [2.816, 6.839, 17.245], [7.382, 3.403, 16.45], [3.124, 1.906, 20.265], [4.606, 8.757, 20.221], [3.168, 8.776, 17.02], [4.681, 5.738, 22.699], [6.903, 0.338, 16.648], [6.426, 3.256, 24.458], [9.826, 9.382, 20.824], [2.927, 9.872, 22.996], [0.607, 3.005, 16.877], [2.934, 6.062, 24.515], [2.87, 4.45, 20.759], [8.181, 0.482, 22.708], [2.666, 10.235, 15.749], [5.337, 2.368, 18.494], [2.184, 1.937, 17.458], [2.928, 0.816, 24.518], [7.239, 5.95, 17.299], [1.177, 0.484, 22.709], [4.676, 3.212, 22.503], [6.428, 9.873, 22.995], [7.547, 1.293, 19.628], [6.43, 6.062, 24.514], [4.599, 4.926, 18.892], [8.185, 3.207, 22.506], [8.181, 5.735, 22.703], [7.577, 1.86, 17.703], [2.582, 5.569, 18.773], [4.677, 1.962, 24.088], [4.682, 7.208, 24.093], [9.93, 6.06, 24.519], [9.93, 4.622, 22.991], [6.429, 9.546, 20.876], [1.181, 7.207, 24.098], [6.097, 7.532, 19.26], [6.432, 8.504, 24.467], [8.507, 9.015, 18.283], [4.68, 8.46, 22.511], [6.426, 0.815, 24.516], [9.778, 5.244, 19.146], [4.353, 2.924, 15.276], [1.246, 8.643, 20.051], [9.137, 7.104, 14.132], [1.858, 4.671, 16.746], [4.375, 9.646, 18.396], [1.26, 9.242, 17.985], [0.986, 3.935, 18.905], [5.809, 6.642, 12.085], [9.901, 9.685, 16.643], [1.154, 5.464, 13.756], [4.989, 0.546, 14.768], [6.657, 8.46, 17.059], [2.853, 7.624, 14.837], [9.953, 4.312, 20.919], [9.348, 0.497, 14.62], [8.383, 6.549, 19.909], [3.559, 9.34, 13.956], [7.164, 10.497, 14.359], [7.602, 2.814, 11.724], [4.882, 8.635, 15.919], [4.096, 1.474, 16.953], [0.49, 2.556, 14.968]]}, "structure_after_r2SCAN": {"cell_angstrom": [10.5, 10.5, 30.0], "elements": "O O O Si O O Si O O Si Si Si O O Si Si O Si O Si O Si Si Si O O Si O Si O O O Si Si O O Si O O Si O O Si O O O O O O O O O O Si O Si Si O O Si O O O O O O O O Si O O O O O O O Hf Hf Hf Hf Hf Hf O Hf O Hf O O O O Hf O Hf O O O Hf O O Hf O O O O O O Hf Hf O O O O Hf Hf O O O O O O O O O O Hf O O O O O Hf Hf Hf Hf O Hf O Hf O O O O O Hf O Ce Gd O O O O O Gd O O Gd O O O O Ce Gd Ce O Ce O", "tags": "1001000010000011101111011111001000101000010000101111001100011000011101012112222121111112122211222211221111112121212121112122212122112222121212211111111111111111111111", "positions_angstrom": [[1.728, 8.937, 12.665], [1.394, 6.51, 7.736], [8.62, 4.161, 5.478], [9.784, 5.909, 10.78], [8.257, 10.079, 9.018], [5.277, 7.773, 5.95], [3.845, 8.242, 6.518], [9.301, 0.424, 6.916], [4.901, 4.04, 11.776], [4.896, 7.31, 9.228], [1.675, 0.043, 9.104], [8.517, 4.153, 8.606], [9.757, 8.275, 7.65], [2.667, 0.768, 8.067], [6.135, 8.124, 11.646], [3.748, 2.826, 11.611], [6.489, 2.041, 13.577], [6.628, 7.547, 6.804], [2.336, 3.479, 11.978], [0.951, 10.068, 11.827], [3.942, 2.194, 10.152], [7.991, 4.34, 16.291], [4.367, 3.67, 6.521], [4.57, 5.619, 11.498], [7.84, 0.551, 11.493], [9.077, 6.436, 12.085], [10.145, 1.467, 13.823], [7.613, 8.493, 11.098], [2.022, 5.938, 6.353], [6.277, 7.185, 8.371], [5.074, 8.392, 10.426], [3.202, 4.806, 6.386], [3.911, 0.792, 7.056], [8.727, 9.536, 7.567], [6.5, 2.611, 9.874], [3.847, 7.892, 8.122], [8.467, 9.824, 10.639], [3.892, 2.138, 6.098], [4.679, 3.568, 8.11], [0.535, 7.675, 8.456], [0.061, 2.708, 6.647], [4.05, 1.715, 12.729], [7.195, 4.681, 6.148], [7.486, 8.92, 6.736], [1.434, 8.998, 8.7], [0.747, 5.16, 5.636], [10.029, 9.63, 11.104], [3.81, 9.864, 6.275], [10.306, 7.044, 9.754], [5.786, 8.965, 12.96], [9.512, 1.153, 17.355], [0.721, 0.839, 12.788], [7.202, 4.192, 7.686], [10.064, 4.243, 6.298], [9.516, 4.253, 17.03], [1.763, 4.968, 12.3], [5.148, 2.332, 9.039], [7.341, 6.294, 6.087], [0.371, 0.977, 8.902], [4.954, 1.858, 14.078], [2.005, 0.072, 10.67], [2.702, 7.331, 5.764], [9.688, 4.899, 7.749], [8.979, 2.593, 8.723], [5.714, 4.137, 5.67], [3.121, 5.935, 12.179], [0.656, 5.119, 11.144], [8.65, 4.827, 10.095], [9.943, 1.676, 7.771], [9.275, 2.545, 12.921], [5.21, 1.019, 8.052], [4.437, 5.914, 9.897], [9.854, 0.212, 24.446], [3.147, 6.732, 19.836], [0.025, 7.061, 15.88], [1.104, 2.605, 22.43], [2.857, 4.022, 22.911], [1.104, 1.36, 24.018], [8.11, 6.604, 24.021], [6.484, 4.99, 19.111], [6.356, 4.023, 22.91], [8.521, 2.05, 20.528], [10.22, 1.122, 20.398], [8.004, 7.98, 20.182], [0.707, 6.024, 19.177], [4.503, 2.736, 20.174], [2.904, 9.151, 20.82], [8.116, 7.854, 22.438], [8.133, 4.928, 14.818], [1.106, 5.133, 22.63], [9.857, 9.268, 22.924], [1.108, 7.854, 22.437], [1.327, 2.236, 20.428], [6.248, 3.775, 20.785], [9.86, 7.9, 24.4], [2.856, 7.902, 24.394], [8.106, 1.357, 24.016], [2.854, 2.655, 24.386], [8.03, 8.319, 15.349], [1.557, 5.883, 15.62], [9.855, 2.653, 24.391], [4.605, -0.116, 22.627], [8.059, 3.334, 18.98], [2.836, 6.394, 17.248], [7.317, 2.884, 16.359], [3.056, 1.384, 20.125], [4.55, 8.151, 20.19], [3.078, 8.349, 16.94], [4.608, 5.137, 22.622], [6.822, -0.111, 16.658], [6.353, 2.654, 24.382], [9.754, 8.775, 20.776], [2.854, 9.27, 22.92], [0.5, 2.572, 16.88], [2.861, 5.46, 24.439], [2.787, 3.881, 20.7], [8.108, -0.12, 22.631], [2.693, 9.951, 15.772], [5.341, 1.89, 18.433], [2.093, 1.523, 17.395], [2.855, 0.214, 24.442], [7.125, 5.41, 17.235], [1.103, -0.118, 22.633], [4.603, 2.61, 22.427], [6.355, 9.271, 22.919], [7.485, 0.752, 19.593], [6.357, 5.46, 24.438], [4.512, 4.376, 18.844], [8.111, 2.605, 22.429], [8.108, 5.133, 22.627], [7.473, 1.42, 17.709], [2.515, 5.05, 18.716], [4.604, 1.36, 24.012], [4.609, 6.606, 24.017], [9.856, 5.458, 24.443], [9.857, 4.02, 22.915], [6.357, 8.965, 20.822], [1.107, 6.605, 24.022], [6.032, 6.93, 19.283], [6.358, 7.902, 24.391], [8.434, 8.479, 18.294], [4.607, 7.859, 22.435], [6.353, 0.214, 24.44], [9.7, 4.715, 19.091], [4.335, 2.7, 15.291], [1.192, 8.064, 20.025], [9.077, 6.694, 14.205], [1.782, 4.258, 16.78], [4.421, 8.962, 18.318], [1.265, 8.778, 17.944], [0.879, 3.421, 18.864], [5.825, 6.528, 12.023], [9.805, 9.279, 16.72], [1.121, 5.246, 13.759], [4.926, 0.345, 14.697], [6.511, 8.047, 17.063], [2.62, 7.423, 14.968], [9.875, 3.756, 20.855], [9.291, 0.254, 14.504], [8.315, 5.977, 19.842], [3.55, 9.029, 13.942], [7.13, 10.188, 14.386], [7.579, 2.664, 11.755], [4.824, 8.319, 15.737], [4.02, 1.125, 16.844], [0.422, 2.298, 14.963]]}, "run_times": ["melt and quench of 2 cells with the learned potential PET-MAD, 64 runs (166 atoms): 2,301 to 6,951 s each on 4 vCPUs (AMD EPYC, Intel Xeon).", "r²SCAN relaxation in VASP, 128 runs (166 atoms): 1,410 to 22,341 s each on 16 vCPUs (AMD EPYC, Intel Xeon).", "HSE06 single point in VASP, 4 runs (166 atoms): 1,555 to 2,785 s each on 16 vCPUs (AMD EPYC, Intel Xeon)."]}